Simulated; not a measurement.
{"series": "A free film of polar orthorhombic (Pca2₁) Hf0.5Zr0.5O2 with (011) faces, 8 layers of cations thick, at its crystal's own lattice, with n × (OH⁻ added on the polarisation's positive face and H⁺ added on its negative one) in the cell", "what_changes": "the number n", "about": "These values are gathered from the members' own records, and the series may have further members that aren't given here. A pair of members is compared in the methods that have both. The methods disagree on it if two put it in opposite orders, each by more than any stated margin, and it's otherwise too close to tell if one is within that margin. Signs are counted likewise. A percentage is null where the mean size is within the margin. Agreement between methods doesn't show that they're right.", "quantities": [{"quantity": "the film's energy over the compound's usual crystal, against free H2O at 0 K, in meV per cation", "methods_and_checks": ["Single points, in VASP unless another code is named, on r²SCAN+rVV10 structures that the learned potential PET-MAD searched, at 0 K with static nuclei. One-shot HSE06 is HSE06's energy and levels on r²SCAN+rVV10's orbitals, without self-consistency. It hasn't been checked against measurements. A search with twice the effort, from another seed, found a lower form, by over 0.02 J/m², in 3 of 34 films with an ending or moved ions that keep their phase. The largest gain was 0.09 J/m², or 8% of their mean surface energy. The records give the forms so found, but a film with no such start may have missed as much."], "members": [{"member": "n = 1", "note": "The bare film that its change counts from is only metastable, 0.35 J/m² over one that has left the phase, in r²SCAN+rVV10.", "r²SCAN+rVV10": 446.7, "r²SCAN": 397.9, "PBEsol": 373.5, "LDA": 408.2, "one-shot HSE06": 382.4, "HSE06": 382.1}, {"member": "n = 2", "note": "A film that we count as having left this phase is 0.06 J/m² lower in r²SCAN+rVV10. Its faces have over 11 μC/cm² of uncancelled charge. The bare film that its change counts from is only metastable, 0.35 J/m² over one that has left the phase, in r²SCAN+rVV10. It seems to have split into two opposed polar domains, so no shift is given.", "r²SCAN+rVV10": 388.5, "r²SCAN": 364.0, "PBEsol": 336.1, "LDA": 329.1, "one-shot HSE06": 377.0, "HSE06": 376.8}], "agreement": {"margin": 3.0, "all methods": {"on_each_member's_sign": {"agree": 2, "disagree": 0}, "on_each_pair's_order": {"agree": 1, "disagree": 0}}, "r²SCAN against r²SCAN+rVV10": {"on_each_member's_sign": {"agree": 2, "disagree": 0}, "on_each_pair's_order": {"agree": 1, "disagree": 0}, "mean_difference": -36.7, "mean_absolute_difference_as_percent_of_the_mean_size": 8.8, "mean_absolute_difference_in_changes_between_members_as_percent_of_their_mean_size": 41.8}, "PBEsol against r²SCAN+rVV10": {"on_each_member's_sign": {"agree": 2, "disagree": 0}, "on_each_pair's_order": {"agree": 1, "disagree": 0}, "mean_difference": -62.8, "mean_absolute_difference_as_percent_of_the_mean_size": 15.0, "mean_absolute_difference_in_changes_between_members_as_percent_of_their_mean_size": 35.7}, "LDA against r²SCAN+rVV10": {"on_each_member's_sign": {"agree": 2, "disagree": 0}, "on_each_pair's_order": {"agree": 1, "disagree": 0}, "mean_difference": -48.9, "mean_absolute_difference_as_percent_of_the_mean_size": 11.7, "mean_absolute_difference_in_changes_between_members_as_percent_of_their_mean_size": 35.9}, "one-shot HSE06 against r²SCAN+rVV10": {"on_each_member's_sign": {"agree": 2, "disagree": 0}, "on_each_pair's_order": {"agree": 1, "disagree": 0}, "mean_difference": -37.9, "mean_absolute_difference_as_percent_of_the_mean_size": 9.1, "mean_absolute_difference_in_changes_between_members_as_percent_of_their_mean_size": 90.7}, "HSE06 against r²SCAN+rVV10": {"on_each_member's_sign": {"agree": 2, "disagree": 0}, "on_each_pair's_order": {"agree": 1, "disagree": 0}, "mean_difference": -38.1, "mean_absolute_difference_as_percent_of_the_mean_size": 9.1, "mean_absolute_difference_in_changes_between_members_as_percent_of_their_mean_size": 90.9}}}, {"quantity": "the film's gap, in eV", "methods_and_checks": ["Single points, in VASP unless another code is named, on r²SCAN+rVV10 structures that the learned potential PET-MAD searched, at 0 K with static nuclei. One-shot HSE06 is HSE06's energy and levels on r²SCAN+rVV10's orbitals, without self-consistency. The crystals' ionisation energies in HSE06, one-shot or self-consistent, against 9 from photoemission on oxides and GaN: 7% off on average (our mark is 10%), and 3 are too large in size; the changes between them are 71% off (mark 50%), and 24 of 27 go the right way. This missed our marks. A search with twice the effort, from another seed, found a lower form, by over 0.02 J/m², in 3 of 34 films with an ending or moved ions that keep their phase. The largest gain was 0.09 J/m², or 8% of their mean surface energy. The records give the forms so found, but a film with no such start may have missed as much. With hydrogen on the faces, the levels depend on which of several nearly tied arrangements is lowest. In 33 of our first 94 watered films with several forms, those within 0.1 eV of each other differed by over 0.5 eV in the vacuum's step, and by up to 1.9 eV, or 30% of an ionisation energy. One-shot gaps are wider than self-consistent ones by 10% in TiO2, 32% in CeO2, and within 5% of them in our other compounds that had both."], "members": [{"member": "n = 1", "note": "The bare film that its change counts from is only metastable, 0.35 J/m² over one that has left the phase, in r²SCAN+rVV10.", "r²SCAN+rVV10": 3.97, "one-shot HSE06": 5.16, "HSE06": 4.94}, {"member": "n = 2", "note": "A film that we count as having left this phase is 0.06 J/m² lower in r²SCAN+rVV10. Its faces have over 11 μC/cm² of uncancelled charge. The bare film that its change counts from is only metastable, 0.35 J/m² over one that has left the phase, in r²SCAN+rVV10. It seems to have split into two opposed polar domains, so no shift is given.", "r²SCAN+rVV10": 3.87, "one-shot HSE06": 4.87, "HSE06": 4.61}], "agreement": {"margin": 0.05, "all methods": {"on_each_member's_sign": {"agree": 2, "disagree": 0}, "on_each_pair's_order": {"agree": 1, "disagree": 0}}, "one-shot HSE06 against r²SCAN+rVV10": {"on_each_member's_sign": {"agree": 2, "disagree": 0}, "on_each_pair's_order": {"agree": 1, "disagree": 0}, "mean_difference": 1.09, "mean_absolute_difference_as_percent_of_the_mean_size": 27.9, "mean_absolute_difference_in_changes_between_members_as_percent_of_their_mean_size": 190.0}, "HSE06 against r²SCAN+rVV10": {"on_each_member's_sign": {"agree": 2, "disagree": 0}, "on_each_pair's_order": {"agree": 1, "disagree": 0}, "mean_difference": 0.855, "mean_absolute_difference_as_percent_of_the_mean_size": 21.8, "mean_absolute_difference_in_changes_between_members_as_percent_of_their_mean_size": 230.0}}}, {"quantity": "the energy of the change from the bare film, against free H2O at 0 K, in eV for each pair of charges", "methods_and_checks": ["Single points, in VASP unless another code is named, on r²SCAN+rVV10 structures that the learned potential PET-MAD searched, at 0 K with static nuclei. One-shot HSE06 is HSE06's energy and levels on r²SCAN+rVV10's orbitals, without self-consistency. It hasn't been checked against measurements. A search with twice the effort, from another seed, found a lower form, by over 0.02 J/m², in 3 of 34 films with an ending or moved ions that keep their phase. The largest gain was 0.09 J/m², or 8% of their mean surface energy. The records give the forms so found, but a film with no such start may have missed as much."], "members": [{"member": "n = 1", "note": "The bare film that its change counts from is only metastable, 0.35 J/m² over one that has left the phase, in r²SCAN+rVV10.", "r²SCAN+rVV10": -2.992, "r²SCAN": -2.823, "PBEsol": -2.638, "LDA": -2.949, "one-shot HSE06": -2.592, "HSE06": -2.582}, {"member": "n = 2", "note": "A film that we count as having left this phase is 0.06 J/m² lower in r²SCAN+rVV10. Its faces have over 11 μC/cm² of uncancelled charge. The bare film that its change counts from is only metastable, 0.35 J/m² over one that has left the phase, in r²SCAN+rVV10. It seems to have split into two opposed polar domains, so no shift is given.", "r²SCAN+rVV10": -1.962, "r²SCAN": -1.683, "PBEsol": -1.618, "LDA": -2.107, "one-shot HSE06": -1.339, "HSE06": -1.334}], "agreement": {"margin": 0.03, "all methods": {"on_each_member's_sign": {"agree": 2, "disagree": 0}, "on_each_pair's_order": {"agree": 1, "disagree": 0}}, "r²SCAN against r²SCAN+rVV10": {"on_each_member's_sign": {"agree": 2, "disagree": 0}, "on_each_pair's_order": {"agree": 1, "disagree": 0}, "mean_difference": 0.224, "mean_absolute_difference_as_percent_of_the_mean_size": 9.0, "mean_absolute_difference_in_changes_between_members_as_percent_of_their_mean_size": 10.7}, "PBEsol against r²SCAN+rVV10": {"on_each_member's_sign": {"agree": 2, "disagree": 0}, "on_each_pair's_order": {"agree": 1, "disagree": 0}, "mean_difference": 0.349, "mean_absolute_difference_as_percent_of_the_mean_size": 14.1, "mean_absolute_difference_in_changes_between_members_as_percent_of_their_mean_size": 1.0}, "LDA against r²SCAN+rVV10": {"on_each_member's_sign": {"agree": 2, "disagree": 0}, "on_each_pair's_order": {"agree": 1, "disagree": 0}, "mean_difference": -0.051, "mean_absolute_difference_as_percent_of_the_mean_size": 3.8, "mean_absolute_difference_in_changes_between_members_as_percent_of_their_mean_size": 18.3}, "one-shot HSE06 against r²SCAN+rVV10": {"on_each_member's_sign": {"agree": 2, "disagree": 0}, "on_each_pair's_order": {"agree": 1, "disagree": 0}, "mean_difference": 0.511, "mean_absolute_difference_as_percent_of_the_mean_size": 20.6, "mean_absolute_difference_in_changes_between_members_as_percent_of_their_mean_size": 21.7}, "HSE06 against r²SCAN+rVV10": {"on_each_member's_sign": {"agree": 2, "disagree": 0}, "on_each_pair's_order": {"agree": 1, "disagree": 0}, "mean_difference": 0.519, "mean_absolute_difference_as_percent_of_the_mean_size": 21.0, "mean_absolute_difference_in_changes_between_members_as_percent_of_their_mean_size": 21.2}}}, {"quantity": "the vacuum's level beside the polarisation's negative face, over that beside its positive one, in eV", "methods_and_checks": ["Single points, in VASP unless another code is named, on r²SCAN+rVV10 structures that the learned potential PET-MAD searched, at 0 K with static nuclei. One-shot HSE06 is HSE06's energy and levels on r²SCAN+rVV10's orbitals, without self-consistency. It hasn't been checked against measurements. A search with twice the effort, from another seed, found a lower form, by over 0.02 J/m², in 3 of 34 films with an ending or moved ions that keep their phase. The largest gain was 0.09 J/m², or 8% of their mean surface energy. The records give the forms so found, but a film with no such start may have missed as much. With hydrogen on the faces, the levels depend on which of several nearly tied arrangements is lowest. In 33 of our first 94 watered films with several forms, those within 0.1 eV of each other differed by over 0.5 eV in the vacuum's step, and by up to 1.9 eV, or 30% of an ionisation energy."], "members": [{"member": "n = 1", "note": "The bare film that its change counts from is only metastable, 0.35 J/m² over one that has left the phase, in r²SCAN+rVV10.", "r²SCAN+rVV10": -1.24, "r²SCAN": -1.26, "PBEsol": -1.1, "LDA": -1.05}, {"member": "n = 2", "note": "A film that we count as having left this phase is 0.06 J/m² lower in r²SCAN+rVV10. Its faces have over 11 μC/cm² of uncancelled charge. The bare film that its change counts from is only metastable, 0.35 J/m² over one that has left the phase, in r²SCAN+rVV10. It seems to have split into two opposed polar domains, so no shift is given.", "r²SCAN+rVV10": -0.85, "r²SCAN": -0.85, "PBEsol": -0.8, "LDA": -0.8}], "agreement": {"margin": 0.05, "all methods": {"on_each_member's_sign": {"agree": 2, "disagree": 0}, "on_each_pair's_order": {"agree": 1, "disagree": 0}}, "r²SCAN against r²SCAN+rVV10": {"on_each_member's_sign": {"agree": 2, "disagree": 0}, "on_each_pair's_order": {"agree": 1, "disagree": 0}, "mean_difference": -0.01, "mean_absolute_difference_as_percent_of_the_mean_size": 1.0, "mean_absolute_difference_in_changes_between_members_as_percent_of_their_mean_size": 5.1}, "PBEsol against r²SCAN+rVV10": {"on_each_member's_sign": {"agree": 2, "disagree": 0}, "on_each_pair's_order": {"agree": 1, "disagree": 0}, "mean_difference": 0.095, "mean_absolute_difference_as_percent_of_the_mean_size": 9.1, "mean_absolute_difference_in_changes_between_members_as_percent_of_their_mean_size": 23.1}, "LDA against r²SCAN+rVV10": {"on_each_member's_sign": {"agree": 2, "disagree": 0}, "on_each_pair's_order": {"agree": 1, "disagree": 0}, "mean_difference": 0.12, "mean_absolute_difference_as_percent_of_the_mean_size": 11.5, "mean_absolute_difference_in_changes_between_members_as_percent_of_their_mean_size": 35.9}}}]}